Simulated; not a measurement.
{"material": "amorphous SiO₂/largely crystalline HfO₂ with an oxide layer of 75% Sn and 25% C", "family": "dipole layers between amorphous silica and largely crystalline hafnia", "design": {"dopant": "C", "codopant": "Sn", "share": 75}, "added_cations_1e14_per_cm2": {"C": 1.81, "Sn": 5.44}, "method": "Learned potentials made this structure. NEP89 quenched the two films, and PET-MAD relaxed them, and then, with every mass set to 25 u, melted the middle of the stack at 5000 K, held it at 3200 K for 4.5 ps, cooled it to 1400 K in 9 ps and then to 100 K, and relaxed it. r²SCAN at 500 eV (PAW, Γ point, dipole correction) then relaxed it for up to 12 steps, towards 0.12 eV/Å. Atoms tagged 0 stayed where the potentials put them, and those tagged 2 moved as one body. The undoped stacks' and crystalline oxides' values were calculated beforehand in the DFT code, with the same PAW files. A threshold shift is the vacuum step of a blank, which is the same stack with a layer of HfO₂, less this stack's. In trials with C alone, no chain of bonds joined the silica to the hafnia in 12 of 16 cells. The shift of such a cell is that of two separate faces with the oxide between them, and not of a bonded gate stack. About half of the carbon was free CO₂.", "check_against_measurements": "This method missed its check: for six elements, differences between mean shifts were 0.32 V off, where 0.25 was allowed and predicting no change gives 0.44. That supports a large change's direction, and not its size. The other quantities are unchecked. No measured shift was compared for C. No measured shift was compared for Sn.", "limits": "There is no silicon channel, gate metal or fixed charge, and the layer was put at the interface by hand. The potentials have no explicit long-range electrostatics. PET-MAD's energies favour large dipoles more than r²SCAN's do, so it probably exaggerates differences between layers. The slab's free faces can set its gap. The melt's height is fixed by an assumed volume for each oxide, which the added thickness mostly repeats.", "note": "This is one small glass. Its step scatters from glass to glass by 0.6 to 1.2 V, depending on the layer, so only the mean of many is a prediction. A state's shares are as the DFT code divides it among the atoms, and another division would give other shares.", "zero_of_the_shifts": "The blank only adds HfO₂ to HfO₂, which should shift nothing, yet its vacuum step lies 0.26 ± 0.05 V from that of the stack with no layer, for an unknown cause. So the zero of these shifts is unsure by about that much, and those from the blank were mostly more negative than the measured ones. This layer's mean shift is negative from the blank and positive from the stack with no layer, so the calculation doesn't show which way it moves a threshold.", "threshold_shift_of_all_cells_V": {"mean": -0.036, "standard_error": 0.083, "cells": 109, "mean_from_the_stack_with_no_layer": 0.243}, "r2SCAN": {"vacuum_step_hafnia_less_silica_eV": -1.451, "slab_gap_eV": 2.952, "highest_filled_state_shares": {"Si": 0.0, "O": 0.95, "Hf": 0.03, "Sn": 0.02, "C": 0.0}, "lowest_empty_state_shares": {"Si": 0.03, "O": 0.59, "Hf": 0.03, "Sn": 0.34, "C": 0.01}, "threshold_shift_V": -0.381, "largest_force_left_eV_per_angstrom": 1.024, "dopants": {"C": {"effective_coordination_number": 2.44, "oxygen_bond_angstrom": 1.226, "share_of_its_oxygens_on_Si": 0.0, "share_of_its_oxygens_on_Hf": 0.2}, "Sn": {"effective_coordination_number": 5.14, "oxygen_bond_angstrom": 2.057, "share_of_its_oxygens_on_Si": 0.36, "share_of_its_oxygens_on_Hf": 0.48}}, "Si_O_Si_bridges": 44, "oxygens_on_one_Si": 8, "O_O_bonds": 0}, "structure_from_the_learned_potentials": {"cell_angstrom": [10.5, 10.5, 30.0], "elements": "Si O O O O Si O Si O O O O O O O O Si O O O O Si Si O Si Si Si Si O O O O O O O O O Si O O O Si Si O O O Si O Si Si Si Si O O Si O O O O O O O Si Si O O Si Si O Si O O Hf O O O Hf O O Hf O Hf Hf Hf O O O Hf Hf Hf O O O O O O O O O O O Hf O Hf Hf O O O Hf Hf O Hf O Hf O O O O O Hf Hf O O O O O Hf O O O O Hf Hf O Hf O O O O O O O Hf Hf Sn Sn C O O O Sn Sn O O O O O O O O O Sn Sn O O O O C", "tags": "111110011001101000000000011101110111111111001001100110110110101100000001212111111121211212121212122122221121111111212222212221112212211122221222111111111111111111111111", "positions_angstrom": [[2.633, 9.553, 11.117], [5.326, 4.315, 11.743], [8.048, 0.442, 13.967], [2.509, 7.927, 11.082], [3.993, 10.284, 10.641], [8.188, 0.898, 7.034], [1.486, 5.811, 5.385], [0.962, 10.437, 13.14], [8.444, 2.776, 16.561], [5.612, 6.841, 7.382], [10.018, 4.666, 8.644], [0.429, 3.641, 11.672], [8.415, 7.781, 12.739], [2.063, 1.444, 8.005], [8.805, 9.23, 10.545], [3.98, 1.221, 6.056], [5.26, 0.381, 6.627], [0.76, 6.857, 7.7], [5.217, 0.581, 8.228], [10.128, 4.132, 6.138], [8.543, 2.496, 7.361], [6.962, 6.324, 8.18], [1.515, 7.2, 6.294], [6.756, 0.891, 6.222], [4.861, 9.972, 9.336], [1.437, 6.715, 11.177], [10.353, 2.157, 11.337], [7.722, 1.655, 12.952], [9.312, 0.175, 6.06], [0.699, 1.314, 12.397], [7.907, 4.895, 11.684], [1.663, 5.722, 9.925], [3.102, 7.544, 6.508], [10.42, 9.307, 12.658], [0.788, 0.109, 14.73], [2.428, 9.95, 12.671], [6.273, 9.444, 9.938], [8.209, 4.706, 13.274], [1.529, 10.206, 10.127], [0.041, 1.717, 9.766], [6.463, 5.573, 9.56], [3.032, 3.15, 14.8], [1.259, 4.335, 6.099], [4.125, 8.691, 8.643], [10.411, 7.254, 11.054], [7.865, 5.227, 7.315], [2.407, 1.551, 6.375], [7.334, 5.846, 14.042], [6.974, 7.256, 13.237], [0.943, 5.465, 8.522], [9.067, 4.085, 7.394], [7.736, 9.172, 9.34], [3.066, 2.525, 16.331], [0.387, 9.993, 7.924], [9.494, 8.392, 11.731], [7.549, 3.224, 13.713], [1.448, 0.438, 5.679], [8.802, 1.939, 11.777], [4.376, 4.178, 14.9], [7.754, 7.709, 8.613], [6.22, 1.536, 12.384], [8.077, 10.421, 8.379], [6.407, 5.384, 11.174], [0.765, 4.487, 13.038], [0.643, 8.482, 5.742], [5.111, 9.277, 6.303], [0.287, 9.986, 6.301], [4.492, 8.036, 7.186], [2.027, 2.975, 5.641], [0.948, 0.635, 8.926], [1.867, 4.512, 7.602], [9.77, 4.749, 13.672], [8.38, 9.786, 23.076], [3.506, 4.304, 18.943], [4.499, 9.779, 24.562], [8.585, 1.114, 18.933], [9.982, 1.083, 20.489], [3.64, 8.202, 18.855], [3.548, 1.123, 18.782], [2.095, 6.144, 19.224], [8.04, 6.995, 16.985], [4.882, 8.079, 20.467], [0.545, 1.024, 24.173], [2.081, 9.775, 19.254], [7.265, 1.037, 22.793], [8.639, 6.248, 20.866], [8.773, 8.158, 19.101], [5.797, 1.032, 24.187], [7.432, 6.433, 19.171], [3.137, 6.27, 23.082], [3.417, 9.85, 20.873], [1.69, 9.772, 24.601], [6.276, 8.128, 18.968], [4.499, 6.274, 24.564], [1.092, 7.936, 19.011], [1.692, 6.269, 24.601], [5.19, 6.651, 16.4], [6.945, 6.286, 24.615], [1.694, 2.771, 24.6], [0.981, 1.065, 18.983], [4.549, 4.53, 22.599], [0.548, 8.023, 24.178], [4.546, 1.027, 22.601], [0.546, 4.522, 24.177], [2.075, 2.756, 19.366], [5.926, 2.853, 20.346], [4.502, 2.782, 24.556], [5.831, 5.244, 18.633], [4.562, 4.922, 17.041], [10.146, 7.963, 20.522], [6.123, 6.822, 11.915], [4.811, 1.051, 20.454], [0.629, 6.171, 20.742], [9.91, 4.455, 20.467], [9.792, 1.036, 22.589], [6.096, 0.807, 18.635], [9.797, 8.031, 22.594], [4.55, 8.022, 22.604], [9.75, 9.786, 24.547], [5.796, 4.532, 24.189], [8.383, 6.286, 23.082], [3.429, 6.274, 20.813], [7.268, 8.034, 22.796], [6.945, 2.783, 24.609], [6.942, 9.783, 24.606], [8.614, 9.895, 20.962], [4.874, 4.65, 20.442], [5.967, 9.865, 20.752], [2.019, 1.022, 22.785], [9.751, 6.28, 24.555], [8.675, 2.765, 20.965], [8.381, 2.786, 23.078], [3.135, 9.773, 23.084], [0.623, 9.773, 20.701], [7.453, 9.787, 19.306], [2.199, 9.647, 17.215], [9.794, 4.534, 22.593], [2.023, 8.021, 22.792], [7.267, 4.539, 22.798], [2.019, 4.522, 22.787], [0.681, 2.782, 20.821], [9.753, 2.782, 24.549], [5.798, 8.029, 24.191], [3.135, 2.774, 23.079], [1.009, 9.003, 15.806], [3.787, 8.008, 16.752], [8.545, 8.052, 16.582], [3.528, 2.19, 13.588], [1.52, 5.838, 12.548], [0.927, 4.439, 18.96], [6.592, 10.029, 15.109], [5.281, 3.036, 13.268], [9.77, 8.02, 16.102], [0.099, 3.622, 16.477], [2.469, 7.881, 15.213], [6.246, 8.372, 14.125], [1.654, 3.84, 14.248], [4.937, 9.732, 16.458], [3.402, 2.677, 20.944], [5.705, 3.06, 17.423], [2.858, 6.118, 17.333], [4.694, 1.298, 17.005], [7.257, 2.709, 18.79], [5.78, 1.341, 15.279], [7.914, 9.227, 16.604], [8.388, 4.434, 18.946], [6.012, 6.347, 20.792], [9.531, 3.207, 16.519]]}, "structure_after_r2SCAN": {"cell_angstrom": [10.5, 10.5, 30.0], "elements": "Si O O O O Si O Si O O O O O O O O Si O O O O Si Si O Si Si Si Si O O O O O O O O O Si O O O Si Si O O O Si O Si Si Si Si O O Si O O O O O O O Si Si O O Si Si O Si O O Hf O O O Hf O O Hf O Hf Hf Hf O O O Hf Hf Hf O O O O O O O O O O O Hf O Hf Hf O O O Hf Hf O Hf O Hf O O O O O Hf Hf O O O O O Hf O O O O Hf Hf O Hf O O O O O O O Hf Hf Sn Sn C O O O Sn Sn O O O O O O O O O Sn Sn O O O O C", "tags": "111110011001101000000000011101110111111111001001100110110110101100000001212111111121211212121212122122221121111111212222212221112212211122221222111111111111111111111111", "positions_angstrom": [[2.622, 9.616, 11.126], [5.264, 4.343, 11.675], [8.019, 0.565, 13.663], [2.51, 7.993, 11.122], [3.985, 10.317, 10.63], [8.188, 0.898, 7.034], [1.486, 5.811, 5.385], [0.858, 10.574, 13.035], [8.396, 2.738, 16.04], [5.612, 6.841, 7.382], [10.018, 4.666, 8.644], [0.342, 3.76, 11.541], [8.398, 7.758, 12.65], [2.063, 1.444, 8.005], [8.784, 9.293, 10.535], [3.98, 1.221, 6.056], [5.26, 0.381, 6.627], [0.76, 6.857, 7.7], [5.217, 0.581, 8.228], [10.128, 4.132, 6.138], [8.543, 2.496, 7.361], [6.962, 6.324, 8.18], [1.515, 7.2, 6.294], [6.756, 0.891, 6.222], [4.861, 9.972, 9.336], [1.427, 6.791, 11.134], [10.281, 2.284, 11.168], [7.651, 1.772, 12.648], [9.312, 0.175, 6.06], [0.541, 1.411, 12.26], [7.852, 4.976, 11.566], [1.687, 5.774, 9.906], [3.102, 7.544, 6.508], [10.394, 9.338, 12.642], [0.636, 0.328, 14.608], [2.356, 10.116, 12.637], [6.263, 9.432, 9.937], [8.096, 4.773, 13.156], [1.498, 10.234, 10.141], [0.036, 1.778, 9.644], [6.396, 5.534, 9.481], [2.892, 3.243, 14.549], [1.259, 4.335, 6.099], [4.125, 8.691, 8.643], [10.414, 7.34, 10.956], [7.865, 5.227, 7.315], [2.407, 1.551, 6.375], [7.2, 5.904, 13.912], [6.901, 7.312, 13.076], [0.943, 5.465, 8.522], [9.067, 4.085, 7.394], [7.725, 9.177, 9.331], [2.963, 2.588, 16.056], [0.387, 9.993, 7.924], [9.482, 8.429, 11.688], [7.453, 3.271, 13.494], [1.448, 0.438, 5.679], [8.707, 2.097, 11.483], [4.239, 4.262, 14.624], [7.754, 7.709, 8.613], [6.16, 1.594, 12.073], [8.077, 10.421, 8.379], [6.328, 5.4, 11.084], [0.633, 4.586, 12.924], [0.643, 8.482, 5.742], [5.111, 9.277, 6.303], [0.287, 9.986, 6.301], [4.492, 8.036, 7.186], [2.027, 2.975, 5.641], [0.948, 0.635, 8.926], [1.867, 4.512, 7.602], [9.649, 4.82, 13.576], [8.362, 10.054, 22.573], [3.494, 4.548, 18.435], [4.481, 10.048, 24.059], [8.591, 1.37, 18.436], [9.98, 1.332, 19.992], [3.613, 8.402, 18.408], [3.55, 1.34, 18.365], [2.077, 6.429, 18.728], [7.9, 7.241, 16.533], [4.882, 8.326, 19.994], [0.527, 1.293, 23.67], [2.095, 10.034, 18.813], [7.246, 1.306, 22.29], [8.63, 6.507, 20.359], [8.758, 8.403, 18.594], [5.778, 1.3, 23.683], [7.403, 6.678, 18.682], [3.119, 6.538, 22.579], [3.421, 10.096, 20.406], [1.672, 10.04, 24.097], [6.252, 8.377, 18.488], [4.481, 6.542, 24.06], [1.047, 8.216, 18.468], [1.673, 6.538, 24.097], [5.142, 6.89, 15.9], [6.926, 6.554, 24.111], [1.676, 3.039, 24.096], [0.985, 1.287, 18.519], [4.531, 4.798, 22.095], [0.529, 8.291, 23.674], [4.527, 1.296, 22.098], [0.528, 4.791, 23.673], [2.054, 3.015, 18.829], [5.906, 3.111, 19.872], [4.484, 3.05, 24.052], [5.817, 5.489, 18.165], [4.548, 5.17, 16.592], [10.121, 8.231, 20.02], [6.058, 6.869, 11.759], [4.814, 1.307, 20.003], [0.62, 6.45, 20.24], [9.905, 4.727, 19.949], [9.774, 1.305, 22.086], [6.096, 1.061, 18.157], [9.778, 8.299, 22.09], [4.531, 8.29, 22.101], [9.731, 10.054, 24.044], [5.778, 4.8, 23.685], [8.364, 6.554, 22.578], [3.409, 6.519, 20.325], [7.249, 8.302, 22.293], [6.927, 3.052, 24.105], [6.924, 10.052, 24.102], [8.614, 10.144, 20.446], [4.84, 4.908, 19.959], [5.969, 10.122, 20.259], [2.0, 1.291, 22.282], [9.732, 6.549, 24.052], [8.643, 3.03, 20.438], [8.362, 3.055, 22.574], [3.117, 10.042, 22.58], [0.626, 10.016, 20.239], [7.44, 10.026, 18.797], [2.292, 9.919, 16.783], [9.776, 4.802, 22.089], [2.005, 8.289, 22.289], [7.249, 4.807, 22.294], [2.001, 4.79, 22.284], [0.653, 3.054, 20.278], [9.734, 3.05, 24.046], [5.78, 8.298, 23.688], [3.117, 3.042, 22.575], [0.941, 9.172, 15.581], [3.764, 8.245, 16.295], [8.478, 8.285, 16.201], [3.341, 2.314, 13.301], [1.43, 5.929, 12.51], [0.913, 4.721, 18.443], [6.545, 10.208, 14.744], [5.186, 2.973, 13.111], [9.71, 8.202, 15.779], [0.203, 2.91, 16.339], [2.376, 8.121, 14.829], [6.18, 8.531, 13.824], [1.481, 3.914, 14.137], [4.962, 9.97, 16.076], [3.369, 2.953, 20.438], [5.718, 3.291, 16.95], [2.84, 6.364, 16.854], [4.678, 1.527, 16.61], [7.254, 2.966, 18.354], [5.636, 1.545, 14.785], [7.9, 9.494, 16.243], [8.382, 4.684, 18.425], [6.0, 6.595, 20.317], [9.567, 2.802, 16.182]]}, "run_times": ["melt and quench of 2 cells with the learned potential PET-MAD, 64 runs (168 atoms): 2,251 to 5,944 s each on 4 vCPUs (AMD EPYC, Intel Xeon).", "r²SCAN relaxation, 119 runs (168 atoms): 182 to 920 s each on 16 vCPUs (AMD EPYC, Intel Xeon).", "HSE06 single point, 4 runs (168 atoms): 528 to 928 s each on 16 vCPUs (AMD EPYC, Intel Xeon)."]}